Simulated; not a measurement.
{"formula": "P4O9", "space_group": "R-3c", "property": "relaxed structure and formation energy", "method": {"name": "r²SCAN+rVV10", "program": "dft", "known_error": "On crystals of molecules or chains in our tests, it missed measured formation enthalpies by 0.07 eV per atom and volumes by 3% on average. Its competing phases and elements may have used any of our builds. Put on one zero, their energies agreed within 0.13 meV per atom in nine of ten, but about one magnetic run in fifty ended in another state."}, "notes": ["A learned potential took the relaxation's first steps, and DFT finished it. No distortion of lower symmetry was looked for, except any that an order of spins or orbitals brings, so the crystal may be unstable against one.", "The hull is built from a list of measured and predicted phases of these elements, in the same method. Most of those were relaxed by a learned potential and then loosely by DFT, which in a few left the potential's cell as it was.", "The cohesive energy is relative to free atoms, and not to free molecules.", "A label such as P1 counts that element's sites, in the structure's order.", "The formation energy is relative to black P (measured enthalpies usually start from red P or else from white P, which lies higher) and O₂ molecules.", "Our list of phases has no other structure of this formula, so none was compared.", "In a crystal of molecules, the gap in r²SCAN+rVV10 was typically 35 to 45% narrower than by G₀W₀ in our tests."], "values": {"formation_energy_eV_per_atom": -2.048, "energy_above_hull_meV_per_atom": 48, "cohesive_energy_eV_per_atom": 5.11, "band_gap_eV": 5.85, "gap_is_direct": false, "least_direct_gap_eV": 5.92, "density_g_per_cm3": 2.79, "volume_Å3_per_atom": 12.27, "magnetic_order": "none", "dimensions_of_bonding": 0, "is_polar": false, "nearest_neighbours_Å": {"P–O": 1.44}, "neighbours": {"P1": "3 O at 1.69 Å", "P2": "4 O at 1.44 to 1.62 Å", "O1": "1 P at 1.44 Å", "O2": "2 P at 1.61 and 1.62 Å (122° apart)", "O3": "2 P at 1.57 and 1.69 Å (126° apart)"}, "lowest_mixture_of_other_formulas": [{"formula": "P2O5", "space_group": "Pnma", "share_of_atoms": 0.969, "formation_energy_eV_per_atom": -2.163, "structure_is_from": "the Materials Project"}, {"formula": "P", "share_of_atoms": 0.031}], "energy_above_that_mixture_meV_per_atom": 48}, "structure": {"cell": {"a": 9.487, "c": 24.557}, "sites": [["P", "12c", 0, 0, 0.0738], ["P", "36f", 0.059, 0.1934, 0.1718], ["O", "36f", 0.017, 0.4357, 0.6387], ["O", "36f", 0.0513, 0.1703, 0.8088], ["O", "36f", 0.0507, 0.1725, 0.1083]], "relaxed_in": "r²SCAN+rVV10", "before_relaxation": {"source": "a calculated one from the Materials Project", "space_group": "R-3c", "cell": {"a": 9.619, "c": 24.766}, "sites": [["P", "12c", 0, 0, 0.0738], ["P", "36f", 0.059, 0.191, 0.1707], ["O", "36f", 0.0121, 0.436, 0.6402], ["O", "36f", 0.0512, 0.1676, 0.8103], ["O", "36f", 0.0514, 0.1701, 0.1078]]}}, "notes_on_the_results": {"notes": ["Through its 3 O, P1 shares corners with 3 P (P–O–P 126°). Through its 4 O, P2 shares corners with 3 P (P–O–P 122 to 126°).", "The strongest bonds, judged by their lengths, form separate P₄O₉ groups, and the shortest contact between those is O–O at 2.91 Å.", "The relaxed crystal is itself among the listed phases, one from the Materials Project, and the Materials Project or the COD lists a sample in its space group.", "No moments survive from a start with parallel spins.", "The band gap is indirect, from a point near k = (0, 0, 0.5) to a point near k = (0, 0.56, 0.11). The least direct gap lies at a point near k = (0.22, 0, 0.56). Here k is in the reciprocal axes of the conventional cell."]}, "run_times": {"relaxation_and_ground_state": ["The learned potential PET-MAD, first guess at the structure, which DFT may not use (52 atoms): 13 s on 4 vCPUs (Intel Xeon).", "r²SCAN+rVV10 single point (52 atoms, 16 k-points, spin-polarised): 46 s on 4 vCPUs (Intel Xeon Platinum 8488C).", "r²SCAN+rVV10 relaxation, 2 runs (52 atoms): 9 s (4×4×4 k-mesh, 2 steps) and 17 s (16 k-points, 9 steps) on 16 vCPUs (AMD EPYC).", "r²SCAN+rVV10 single point with band energies, 2 runs (52 atoms, 16 k-points): 11 s (bands at 28 k-points) and 34 s (bands at 36 k-points) on 16 vCPUs.", "Together these used 23 vCPU-minutes."]}}